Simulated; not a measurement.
{"formula": "CaPb2UO6", "space_group": "P2_1/c", "property": "Bader charges", "method": {"name": "r²SCAN, with Bader's analysis of the density", "program": "our DFT code", "known_error": "In our tests on over 100 crystals, our DFT code's and VASP's mean charges of an element differed by 0.01 e in the median, and by about 0.3 e at most, in perchlorates, where our DFT code's match a calculation with all the electrons."}, "notes": ["Sites are numbered by element in the order of the structure's list, and are given only where an element's atoms differ by 0.05 e or more.", "A Bader charge is not an oxidation state: in a salt it's usually smaller, and in an alloy it also counts how the atoms share the space.", "Our own script averages the atoms' charges, and gives any maximum of the density on a bond between two like atoms of a non-metal or metalloid to those atoms.", "The values leave out spin–orbit coupling.", "The remaining notes are on the crystal's structure and ground state.", "Where empty 5f levels set the gap, that in r²SCAN can be far narrower than a hybrid functional's, and we haven't tested it against measurement.", "With spin–orbit coupling a gap in r²SCAN is usually too narrow, so it needn't be nearer the real one than the gap without."], "values": {"mean_charges_e": {"Ca": 1.61, "Pb": 1.38, "U": 2.94, "O": -1.22}, "charges_of_unlike_sites_e": {"O1": -1.22, "O2": -1.18, "O3": -1.25}, "mean_basin_volumes_Å3": {"Ca": 11.8, "Pb": 21.9, "U": 14.0, "O": 14.6}}, "structure": {"cell": {"a": 5.872, "b": 6.17, "c": 10.459, "beta": 123.87}, "sites": [["Ca", "2a", 0, 0, 0], ["Pb", "4e", 0.2437, 0.0493, 0.731], ["U", "2d", 0.5, 0, 0.5], ["O", "4e", 0.1674, 0.1692, 0.4771], ["O", "4e", 0.279, 0.727, 0.4518], ["O", "4e", 0.355, 0.0441, 0.2601]], "relaxed_in": "r²SCAN", "starting_structure": "a calculated one from the Materials Project"}, "ground_state": {"method": "r²SCAN", "program": "our DFT code", "energy_above_hull_meV_per_atom": 61, "magnetic_order": "none"}, "run_times": {"this_property": ["Our DFT code, r²SCAN single point with Bader charges (20 atoms, 126 k-points): 19 s on 16 vCPUs (AMD EPYC)."]}}